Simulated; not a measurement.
{"material": "bilayer Ca₂N", "family": "bilayers of layered halides, oxides and other crystals", "design": {"layer": "Ca2N"}, "joint": "bilayer Ca₂N", "method": "Two layers in vacuum, at 0 K, with their atoms and lattice relaxed in r²SCAN+rVV10 (PAW, 500 eV, and 700 eV for the lattice). They are also pressed up to 1.2 Å closer and relaxed again, and the lower minimum is kept. Stiffnesses are those between the layers' centres of mass, with each plane of atoms free to move as a whole, and that for shear is the mean of two directions. The parted layers keep the joint's lattice. Where a crystal has two unlike gaps that alternate, only one is calculated. Band gaps are found on a k-mesh, where any spin–orbit shift is r²SCAN's, and any shift to HSE06 is interpolated from a mesh that may be coarser. Energies and forces have no spin–orbit coupling or dipole correction. No other stacking, magnetic order or charge-density wave is sought.", "check_against_measurements": {"summary": "The gap was compared with those of 43 bulk crystals (Crystallography Open Database), 36 of them with halogens outermost. On the 40 that gave a value it was 0.02 Å too wide on average, and 0.11 Å off in a change between two of them, against 1.0 Å for predicting none. Only three had gaps under 2 Å, which came out about 0.16 Å too narrow, and without them the error is 0.09 Å against 0.46. All but one had at most 8 atoms in a layer's cell, as only half of the list does. The comparison leaves out hydroxides, which are unchecked, and five layers with pnictogens outermost that had been compared earlier, one of which was 1.1 Å wider than its bulk crystal. The stiffnesses were compared with 13 crystals' each, nearly all from a bulk crystal's elastic constants or vibrations, which needn't be a bilayer's. A change in the shear stiffness was off by a factor of 2.3, against 2.7 for predicting none, and one in the normal stiffness by a factor of 2.6, which is no better than predicting none. Without that same pnictogen the factors are 1.5 and 1.9. The work of separation is unchecked.", "properties": {"gap between the layers": {"bar": "met", "least_change_taken_as_resolved": "0.35 Å"}}, "failed": {"normal stiffness": "an error in a change of 0.96 in the logarithm, against a bar of 0.25 and 0.88 for predicting no change"}}, "start": "The layers began as they lie in a library's structure of the crystal, in space group 166, which a learned potential had relaxed. Their gap began at 3.93 Å. Once relaxed, they were pressed 0.8 Å closer and relaxed again, which led to the same energy, within 0.002 J/m².", "spins": "The calculation has no spin polarisation.", "k_mesh": [17, 17], "values": {"normal_stiffness_GPa_per_nm": 114.7, "breathing_mode_per_cm": 67.8, "breathing_mode_share_of_rigid_motion": 1.0, "shear_stiffness_GPa_per_nm": 8.3, "shear_modes_per_cm": [18.2, 18.2], "gap_between_outermost_nuclei_angstrom": 3.73, "nearest_atoms": "Ca–Ca", "nearest_distance_angstrom": 4.27, "work_of_separation_J_per_m2": 1.352, "rigid_pull_angstrom_and_J_per_m2": [[-0.363, 0.0997], [-0.183, 0.0232], [-0.003, 0.0], [0.177, 0.0182], [0.357, 0.0675], [0.537, 0.1393], [0.717, 0.2269], [0.897, 0.3249], [1.077, 0.4292]], "one_layer_as_it_lies_in_the_joint": {"method": "r²SCAN+rVV10 without spin–orbit coupling", "band_gap_eV": 0}, "bilayer": {"method": "r²SCAN+rVV10 without spin–orbit coupling", "band_gap_eV": 0}}, "structure_before_relaxing": {"lattice_angstrom": [[3.6031, 0.0, 0.0], [-1.8016, 3.1204, 0.0], [0.0, 0.0, 25.92]], "symbols": ["Ca", "N", "Ca", "Ca", "N", "Ca"], "positions_angstrom": [[0.0, 0.0, 10.995], [0.0, 2.08, 9.747], [1.802, 1.04, 8.499], [1.802, 1.04, 17.421], [0.0, 0.0, 16.173], [0.0, 2.08, 14.925]], "layer": [0, 0, 0, 1, 1, 1]}, "structure": {"lattice_angstrom": [[3.5907, 0.0, 0.0], [-1.7953, 3.1096, 0.0], [0.0, 0.0, 25.92]], "symbols": ["Ca", "N", "Ca", "Ca", "N", "Ca"], "positions_angstrom": [[0.0, 0.0, 11.096], [0.0, 2.073, 9.769], [1.795, 1.037, 8.604], [1.795, 1.037, 17.319], [0.0, 0.0, 16.154], [0.0, 2.073, 14.827]], "layer": [0, 0, 0, 1, 1, 1]}, "run_times": ["r²SCAN+rVV10 relaxation of the lattice in the DFT code, 2 runs (6 atoms): 62 to 76 s each on 4 vCPUs (AMD EPYC).", "r²SCAN+rVV10 relaxation, 3 runs (3 to 6 atoms): 9 to 28 s each on 4 vCPUs (AMD EPYC).", "r²SCAN+rVV10 single points, 6 runs (6 atoms): 51 to 280 s each on 4 vCPUs (AMD EPYC).", "r²SCAN+rVV10 band edges, 2 runs (3 to 6 atoms): 4 to 7 s each on 16 vCPUs (AMD EPYC, Intel Xeon)."]}